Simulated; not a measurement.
{"series": "Guests put into the same voids of amorphous Ni₅₅W₄₅, in which only the guest changes", "guest": "Ta", "host": "amorphous Ni₅₅W₄₅", "what": "One extra Ta atom, put in turn into each cell's roomiest void and the roomiest that lies 4.5 Å or more from that, and the lowest way that was found out of the place in which it comes to rest. That can be the site of a host atom, which it has pushed away. These are single hops, often uphill or with neighbours moving too, and not a path across the film.", "method": "Plane-wave PAW DFT in our DFT code, in neutral cells at the host's own lattice, with a Gaussian smearing of 0.1 eV and no vibrational terms. r²SCAN relaxed the atoms to about 0.025 eV/Å, and ran climbing-image elastic bands to 0.06, at the one k-point (¼, ¼, ¼) and without the program's default test that a top has only one unstable direction. Its energies are single points with a search for lower electronic states, on a shifted 2×2×2 mesh, with a smooth cutoff centred on 510 eV, and are extrapolated to no smearing. PBEsol and RPBE have the same structures, scaled to the host's volume in that functional, with no relaxation or search of their own, so a very low barrier can come out negative. They start from r²SCAN's state, or for a foreign guest from V to Ni afresh, with a moment on it.", "search": "The learned potential PET-MAD-S 1.6 let the guest fall, up to six times, to any lower state that it found within 2 Å or behind a barrier under 0.3 eV. It then pulled it in up to 16 directions until it rested in a well 2 Å or more away, and relaxed up to six of those paths. r²SCAN ran up to four of the lowest. From r²SCAN's start, another learned potential then made bands to up to 32 points around the guest, and r²SCAN ran up to three of the lowest. Where r²SCAN met a lower start, both searches proposed again from there, for up to six rounds in all. r²SCAN's lowest band from the last start that moves the guest 1.8 Å or more is given, with any that ends in a well preferred. In 2 of the voids a like guest's result pointed to a much lower path or site, so its path, or its whole structure with this guest in its place, was tried too, with more rounds from any lower start. ", "definitions": "The solution energy is the cell's with the guest, less the host's and that of an atom of the guest's element. Where the host relaxed to a lower state once the guest was taken out, that state is the reference (host_settled_by_eV). The barrier is the path's top over its start, and the top over the element is the sum of those two. Any settling of the glass along the path counts in its top and end. An element's reference is its crystal, relaxed in each functional: body-centred cubic Ta. A rate is (kT/h) exp(−barrier/kT), with that prefactor assumed, for a guest that is already at the start. It ignores the hop back, and so is no rate of diffusion. Neighbours lie within 0.45 Å of the sum of the two covalent radii. Charges and volumes are Bader's, and are null where the program warned of unstable basins at or beside the guest, and for Be, whose charges proved erratic. Moments are Hirshfeld's, and in a host that is otherwise no magnet a small one on the cell alone may be an artefact. atoms_near lists those within 3.6 Å of the guest, by their x, y and z from it in Å. band is at the one k-point, and gives each image's distance of the guest from its start in Å, and its energy in eV. Of the other bands, an unfinished one was usually stopped as too high, so its top is no saddle, and one to no well ends under 0.05 eV below its top. band's_warnings are the program's own codes. estimated_change_at_a_relaxed_volume_eV comes from the pressures and the bulk modulus, and isn't included in any value.", "lab_check": "This missed its check. In 16 scored cases in glasses of metals alone, the main method's mean barrier was on average 48% from the measured activation energy of diffusion (Hahn et al., 1987; Dörner and Mehrer, 1991; Sharma et al., 1994; Faupel et al., 2003; Rigoni et al., 2024), and too low in all, where our mark was 20%. So these single hops' barriers and rates shouldn't be taken for those of long-range diffusion. Changes between guests in one glass were off by a mean of 0.18 eV, or 65% of their measured size, and 8 of the 8 over 0.3 eV had the right sign. Ag's mean barrier in CuZr was 32% over a doubtful measurement that we had set aside beforehand. No solution energy was checked.", "known_errors": "Sites differ, so in nitrides and carbides a case's mean solution energy has a standard error of about 0.24 eV (34% of its typical size), and its mean barrier one of 0.23 eV (18%). In other hosts those are 0.16 eV (26%) and 0.18 eV (16%). A missed path leaves a barrier too high, and a missed site leaves a solution energy too high and usually its barrier too low. A settling of the glass that no run exposed counts as binding, and leaves a solution energy too low. The later rounds of the search lowered the first round's top by over 0.1 eV in 161 of 791 voids. In 5% of hops the motion across the top is chiefly the host's, so the barrier of the guest's own step may differ. In 15 cases, a search twice as hard from another seed moved 90 solution energies by a mean of 0.24 eV (31% of their mean size): 22 down and 14 up by over 0.1 eV, and at worst by 2.0. It moved 88 barriers by a mean of 0.29 eV (22% of their mean size): 22 down and 24 up by over 0.1 eV, and at worst by 2.5. It moved those 15 cases' mean barriers by a mean of 0.16 eV (12% of their mean size). Going from the one k-point to the mesh moved 1309 barriers of voids and vacancies by a mean of 0.05 eV (5% of their mean size), and a 3×3×3 mesh then moved 16 voids' barriers by a mean of 0.02 eV (1% of their mean size). VASP's r²SCAN, on the same structures, differed from 23 barriers by a mean of 0.005 eV (0.5% of their mean size). The test of a top's order left 13 voids' barriers unchanged, 12 of them in metallic glasses. Three more, in trial cells of nitrides, gave no comparison, as the repeat found a lower start. No larger cell was tried.", "the_host": {"cells": "3 periodic cells with no surface, chosen from four or five for a low energy and no strong Bragg peak, though so small a cell can be partly ordered or demixed. Learned potentials quenched them from the melt (NEP89, under 1 GPa, at about 2 and 30 K/ps; PET-MAD-S 1.6 at about 60 K/ps). The learned PET-MAD-S 1.6 annealed each briefly and kept whichever of 520 or more local disturbances, swaps of unlike atoms among them, lowered it, and r²SCAN relaxed it to about zero stress. Such a glass can still settle further, and a deposited film can be more porous, less pure or crystalline.", "atoms_in_a_cell": {"Ni": 55, "W": 45}, "in_r²SCAN_without_spin": {"density_g_cm3": 14.75, "one_cell's_rough_bulk_modulus_GPa": 280, "states_at_the_Fermi_level_per_eV_and_atom": 0.85, "mean_Bader_charges_e": {"Ni": -0.38, "W": 0.46}}}, "over_the_voids": {"solution_energy_eV": {"count": 6, "mean": {"r²SCAN": -0.35, "PBEsol": -0.35, "RPBE": -0.33}, "r²SCAN's_range": [-1.09, 1.12], "r²SCAN's_standard_error": 0.32, "methods'_agreement_beyond_0.05_eV": {"on_each_member's_sign": {"agree": 6, "disagree": 0}, "on_each_pair's_order": {"agree": 15, "disagree": 0}}}, "barrier_eV": {"count": 6, "mean": {"r²SCAN": 2.88, "PBEsol": 2.92, "RPBE": 2.68}, "r²SCAN's_range": [1.49, 3.83], "r²SCAN's_standard_error": 0.34, "methods'_agreement_beyond_0.05_eV": {"on_each_member's_sign": {"agree": 6, "disagree": 0}, "on_each_pair's_order": {"agree": 15, "disagree": 0}}}, "top_over_the_element_eV": {"count": 6, "mean": {"r²SCAN": 2.53, "PBEsol": 2.57, "RPBE": 2.36}, "r²SCAN's_range": [1.82, 3.07], "r²SCAN's_standard_error": 0.21, "methods'_agreement_beyond_0.05_eV": {"on_each_member's_sign": {"agree": 6, "disagree": 0}, "on_each_pair's_order": {"agree": 12, "disagree": 2, "too_close_to_tell": 1}}}}, "voids": [{"cell": 1, "took_the_site_of_a_host_atom": "Ni", "solution_energy_eV": {"r²SCAN": -1.09, "PBEsol": -1.15, "RPBE": -0.95}, "barrier_eV": {"r²SCAN": 2.92, "PBEsol": 2.95, "RPBE": 2.76}, "top_over_the_element_eV": {"r²SCAN": 1.82, "PBEsol": 1.79, "RPBE": 1.81}, "end_over_start_eV": {"r²SCAN": 0.54, "PBEsol": 0.57, "RPBE": 0.48}, "log10_of_the_hop's_rate_per_s": {"100 °C": {"r²SCAN": -26.5, "PBEsol": -26.9, "RPBE": -24.4, "spread": 2.5}, "400 °C": {"r²SCAN": -8.7, "PBEsol": -8.9, "RPBE": -7.5, "spread": 1.4}}, "in_r²SCAN": {"start's_distance_from_the_void_Å": 1.9, "at_the_start": {"neighbours": {"Ni": {"count": 7, "shortest_Å": 2.6, "mean_Å": 2.78}, "W": {"count": 9, "shortest_Å": 2.67, "mean_Å": 3.08}}, "charge_e": 1.05, "volume_Å³": 13.9, "moment_μB": 0.0, "atoms_near": "Ni 2.03 -0.59 -1.52; W 0.18 0.14 2.66; Ni 0.03 2.32 1.35; W -2.57 -0.68 -0.45; W 2.35 1.31 0.36; W -0.32 -1.06 -2.49; Ni -1.95 1.75 -0.95; Ni -1.71 -1.33 1.79; Ni 0.58 -2.16 1.72; Ni -0.99 -2.63 -0.25; Ni 0.30 2.76 -0.88; W -2.28 1.42 1.58; W 1.43 -2.83 -0.48; W 1.78 1.59 -2.42; W -0.70 1.57 -3.10"}, "host_atoms_displaced_over_1_Å_at_the_start": {"Ni": 3}, "rise_in_the_cell's_pressure_on_insertion_GPa": 3.14, "estimated_change_at_a_relaxed_volume_eV": {"solution_energy": -0.15, "barrier": -0.11}, "at_the_top": {"neighbours": {"Ni": {"count": 8, "shortest_Å": 2.31, "mean_Å": 2.65}, "W": {"count": 6, "shortest_Å": 2.82, "mean_Å": 2.99}}, "charge_e": 1.15, "volume_Å³": 13.1, "moment_μB": 0.0, "atoms_near": "Ni 1.11 1.00 -1.76; Ni -0.46 -1.16 1.99; Ni -2.15 -1.31 -0.22; Ni -1.03 2.25 -0.60; Ni 1.83 -1.54 1.00; Ni 2.60 0.32 -0.15; W -0.22 -2.79 -0.35; W -0.90 1.36 2.33; W -1.55 0.25 -2.39; W 1.28 2.57 0.46; Ni 0.75 -1.21 -2.60; W 1.86 0.72 2.32; Ni -2.75 -0.24 1.85; W -3.35 0.84 -0.30; Ni 2.77 -1.83 -1.16"}, "moving_most_across_the_top": "W, 5.4 Å from the guest", "at_the_end": {"neighbours": {"Ni": {"count": 10, "shortest_Å": 2.45, "mean_Å": 2.65}, "W": {"count": 6, "shortest_Å": 2.89, "mean_Å": 3.28}}, "charge_e": 1.33, "volume_Å³": 13.1, "moment_μB": 0.0}, "jump_Å": 3.11, "neighbours_left_behind": 9, "other_atoms_that_moved_over_1_Å": ["W 2.8", "Ni 2.7", "W 2.5"], "band": [[0.0, 0.0], [0.3, 0.88], [0.6, 1.94], [0.9, 2.5], [1.4, 2.84], [1.7, 3.11], [1.8, 2.74], [2.0, 2.1], [2.5, 1.31], [3.0, 0.74], [3.1, 0.64]], "other_bands'_tops_eV": ["5.51 (unfinished)", "5.61 (unfinished)", "5.75 (unfinished)", "6.12 (unfinished)", "6.23 (unfinished)"], "moved_with_spin": false, "rise_in_the_cell's_pressure_from_start_to_top_GPa": 1.0}}, {"cell": 1, "took_the_site_of_a_host_atom": "W", "solution_energy_eV": {"r²SCAN": -0.14, "PBEsol": -0.19, "RPBE": -0.12}, "barrier_eV": {"r²SCAN": 3.21, "PBEsol": 3.22, "RPBE": 3.0}, "top_over_the_element_eV": {"r²SCAN": 3.07, "PBEsol": 3.04, "RPBE": 2.88}, "end_over_start_eV": {"r²SCAN": 2.88, "PBEsol": 2.94, "RPBE": 2.72}, "log10_of_the_hop's_rate_per_s": {"100 °C": {"r²SCAN": -30.4, "PBEsol": -30.6, "RPBE": -27.6, "spread": 3.0}, "400 °C": {"r²SCAN": -10.9, "PBEsol": -11.0, "RPBE": -9.3, "spread": 1.7}}, "in_r²SCAN": {"start's_distance_from_the_void_Å": 1.9, "at_the_start": {"neighbours": {"Ni": {"count": 5, "shortest_Å": 2.47, "mean_Å": 2.78}, "W": {"count": 10, "shortest_Å": 2.76, "mean_Å": 3.0}}, "charge_e": 1.03, "volume_Å³": 13.9, "moment_μB": 0.0, "atoms_near": "Ni -0.29 -0.65 -2.36; Ni 2.03 -0.56 -1.77; W 0.56 -1.51 2.23; Ni 2.55 -0.88 0.58; W -2.38 1.33 0.46; Ni 2.39 1.37 -0.26; W 0.94 -2.59 -0.40; W 0.12 2.83 0.18; W -0.45 1.44 2.47; W 0.92 1.68 -2.20; W -2.17 -0.87 1.89; Ni -1.41 -2.76 0.49; W 2.08 0.91 2.20; W -2.56 -1.41 -1.25"}, "host_atoms_displaced_over_1_Å_at_the_start": {"Ni": 1, "W": 1}, "rise_in_the_cell's_pressure_on_insertion_GPa": 3.59, "estimated_change_at_a_relaxed_volume_eV": {"solution_energy": -0.19, "barrier": -0.2}, "at_the_top": {"neighbours": {"Ni": {"count": 4, "shortest_Å": 2.65, "mean_Å": 2.85}, "W": {"count": 8, "shortest_Å": 2.75, "mean_Å": 2.89}}, "charge_e": 0.95, "volume_Å³": 15.4, "moment_μB": 0.0, "atoms_near": "Ni -1.07 -0.28 -2.41; Ni 1.20 -1.50 -1.87; W -0.69 -1.62 2.12; W 0.00 2.12 -1.81; Ni -2.23 1.34 -1.03; W -2.15 1.20 1.45; W -1.09 -2.37 -1.16; W 1.87 2.08 0.60; W 0.99 0.50 2.65; W 2.31 0.75 -1.77; W -2.99 -0.86 0.12; Ni -0.78 3.16 0.26; Ni 0.12 -3.50 0.69"}, "moving_most_across_the_top": "W, 5.3 Å from the guest", "at_the_end": {"neighbours": {"Ni": {"count": 4, "shortest_Å": 2.66, "mean_Å": 2.83}, "W": {"count": 9, "shortest_Å": 2.75, "mean_Å": 2.94}}, "charge_e": 0.95, "volume_Å³": 15.3, "moment_μB": 0.0}, "jump_Å": 2.13, "neighbours_left_behind": 7, "other_atoms_that_moved_over_1_Å": ["W 2.2", "W 2.1", "Ni 2.0", "Ni 1.2"], "band": [[0.0, 0.0], [0.0, 0.22], [0.1, 0.59], [0.2, 1.17], [0.6, 2.09], [0.9, 2.72], [1.6, 3.17], [1.8, 3.28], [1.9, 3.08], [2.0, 2.86], [2.1, 2.77]], "other_bands'_tops_eV": ["3.59 (unfinished)", "5.46 (unfinished)"], "moved_with_spin": false, "rise_in_the_cell's_pressure_from_start_to_top_GPa": 1.59}}, {"cell": 2, "took_the_site_of_a_host_atom": "Ni", "solution_energy_eV": {"r²SCAN": -0.88, "PBEsol": -0.93, "RPBE": -0.82}, "barrier_eV": {"r²SCAN": 3.83, "PBEsol": 3.97, "RPBE": 3.57}, "top_over_the_element_eV": {"r²SCAN": 2.95, "PBEsol": 3.03, "RPBE": 2.74}, "end_over_start_eV": {"r²SCAN": 3.6, "PBEsol": 3.77, "RPBE": 3.4}, "log10_of_the_hop's_rate_per_s": {"100 °C": {"r²SCAN": -38.9, "PBEsol": -40.7, "RPBE": -35.3, "spread": 5.4}, "400 °C": {"r²SCAN": -15.6, "PBEsol": -16.5, "RPBE": -13.6, "spread": 2.9}}, "in_r²SCAN": {"start's_distance_from_the_void_Å": 1.3, "at_the_start": {"neighbours": {"Ni": {"count": 6, "shortest_Å": 2.42, "mean_Å": 2.67}, "W": {"count": 9, "shortest_Å": 2.69, "mean_Å": 3.0}}, "charge_e": 1.05, "volume_Å³": 13.3, "moment_μB": 0.0, "atoms_near": "Ni -1.73 0.11 1.68; Ni -2.49 0.30 -0.67; Ni -1.74 -1.94 -0.12; Ni -0.84 1.80 -1.73; W 0.50 1.54 2.15; W 1.45 0.47 -2.23; W 2.47 -1.14 0.18; Ni 0.48 -2.58 0.78; W -1.09 -0.60 -2.51; Ni 2.67 1.35 0.24; W -1.64 2.51 0.55; W 0.47 -2.53 -1.68; W 0.83 -1.11 2.80; W 0.98 2.97 -0.27"}, "host_atoms_displaced_over_1_Å_at_the_start": {"Ni": 1}, "rise_in_the_cell's_pressure_on_insertion_GPa": 3.1, "estimated_change_at_a_relaxed_volume_eV": {"solution_energy": -0.14, "barrier": -0.21}, "at_the_top": {"neighbours": {"Ni": {"count": 5, "shortest_Å": 2.43, "mean_Å": 2.77}, "W": {"count": 8, "shortest_Å": 2.55, "mean_Å": 2.86}}, "charge_e": 0.87, "volume_Å³": 13.9, "moment_μB": 0.0, "atoms_near": "Ni -2.01 1.16 -0.73; W 0.21 2.23 1.23; W 0.51 -2.22 1.21; Ni 0.05 2.19 -1.39; Ni 2.07 0.56 1.48; W 1.08 -1.80 -1.73; W -1.62 -1.86 -1.24; W 2.59 0.56 -1.03; W -0.20 0.16 3.04; Ni 2.66 -1.46 0.45; W -1.01 0.15 -2.97; Ni -3.00 -0.84 0.47; W -2.34 1.38 1.74; Ni 1.26 0.74 -3.09"}, "moving_most_across_the_top": "W, 2.6 Å from the guest", "at_the_end": {"neighbours": {"Ni": {"count": 5, "shortest_Å": 2.42, "mean_Å": 2.62}, "W": {"count": 9, "shortest_Å": 2.59, "mean_Å": 3.02}}, "charge_e": 0.91, "volume_Å³": 13.3, "moment_μB": 0.0}, "jump_Å": 2.38, "neighbours_left_behind": 7, "other_atoms_that_moved_over_1_Å": ["W 2.0", "W 1.4", "Ni 1.4"], "band": [[0.0, 0.0], [0.1, 0.07], [0.1, 0.32], [0.3, 0.9], [0.6, 1.44], [1.0, 2.17], [1.4, 2.95], [1.6, 3.56], [1.9, 3.76], [2.2, 3.6], [2.4, 3.49]], "other_bands'_tops_eV": ["5.73 (unfinished)"], "moved_with_spin": false, "rise_in_the_cell's_pressure_from_start_to_top_GPa": 1.81}}, {"cell": 2, "took_the_site_of_a_host_atom": "W", "solution_energy_eV": {"r²SCAN": -0.62, "PBEsol": -0.6, "RPBE": -0.73}, "barrier_eV": {"r²SCAN": 3.39, "PBEsol": 3.42, "RPBE": 3.16}, "top_over_the_element_eV": {"r²SCAN": 2.77, "PBEsol": 2.82, "RPBE": 2.43}, "end_over_start_eV": {"r²SCAN": 3.26, "PBEsol": 3.35, "RPBE": 3.08}, "log10_of_the_hop's_rate_per_s": {"100 °C": {"r²SCAN": -32.9, "PBEsol": -33.3, "RPBE": -29.8, "spread": 3.5}, "400 °C": {"r²SCAN": -12.2, "PBEsol": -12.5, "RPBE": -10.5, "spread": 2.0}}, "in_r²SCAN": {"start's_distance_from_the_void_Å": 2.1, "at_the_start": {"neighbours": {"Ni": {"count": 10, "shortest_Å": 2.5, "mean_Å": 2.67}, "W": {"count": 5, "shortest_Å": 2.84, "mean_Å": 3.19}}, "charge_e": 1.28, "volume_Å³": 13.5, "moment_μB": 0.0, "atoms_near": "Ni 0.54 0.34 -2.42; Ni -1.01 -0.90 2.11; Ni -0.10 2.33 -0.98; Ni 2.16 0.08 1.37; Ni -2.51 -0.46 0.28; Ni 1.33 -2.25 0.74; Ni -1.10 -2.50 0.15; Ni 2.46 -0.92 -1.07; W 0.78 2.35 1.39; W 0.43 -2.16 -1.81; Ni 2.32 1.60 -0.57; Ni -1.82 -0.89 -2.12; W -2.03 2.43 0.72; W -2.53 1.40 -1.73; Ni -1.20 1.58 2.86"}, "host_atoms_displaced_over_1_Å_at_the_start": {"Ni": 3, "W": 2}, "rise_in_the_cell's_pressure_on_insertion_GPa": 3.61, "estimated_change_at_a_relaxed_volume_eV": {"solution_energy": -0.19, "barrier": -0.21}, "at_the_top": {"neighbours": {"Ni": {"count": 7, "shortest_Å": 2.44, "mean_Å": 2.68}, "W": {"count": 9, "shortest_Å": 2.64, "mean_Å": 3.29}}, "charge_e": 1.23, "volume_Å³": 14.8, "moment_μB": 0.0, "atoms_near": "Ni -1.93 0.10 -1.50; Ni -0.68 2.05 1.35; Ni -0.46 -1.99 -1.54; W 1.90 -0.98 1.55; Ni -2.13 -0.36 1.60; Ni 2.63 0.53 -0.27; Ni 1.96 -1.76 -0.95; W 1.25 2.70 -0.29; Ni -0.45 -2.13 2.07; W -0.04 0.27 3.04; W 1.92 1.68 2.07; W -2.31 -2.36 0.27; W -3.05 1.52 0.70; W -1.47 3.07 -0.92; W 0.52 -3.52 0.15"}, "moving_most_across_the_top": "Ni, 2.7 Å from the guest", "at_the_end": {"neighbours": {"Ni": {"count": 7, "shortest_Å": 2.48, "mean_Å": 2.7}, "W": {"count": 7, "shortest_Å": 2.61, "mean_Å": 3.05}}, "charge_e": 1.16, "volume_Å³": 14.6, "moment_μB": 0.0}, "jump_Å": 1.99, "neighbours_left_behind": 8, "other_atoms_that_moved_over_1_Å": ["Ni 2.4", "W 1.1"], "band": [[0.0, 0.0], [0.2, 0.2], [0.6, 1.2], [1.1, 2.74], [1.6, 3.24], [1.8, 3.35], [1.9, 3.24], [1.9, 3.16], [1.9, 3.21], [2.0, 3.21], [2.0, 3.21]], "band's_warnings": ["neb_end_point"], "other_bands'_tops_eV": ["4.06 (unfinished)", "4.54 (unfinished)", "4.95 (unfinished)", "5.24 (unfinished)"], "moved_with_spin": false, "rise_in_the_cell's_pressure_from_start_to_top_GPa": 1.61}}, {"cell": 3, "took_the_site_of_a_host_atom": "Ni", "solution_energy_eV": {"r²SCAN": 1.12, "PBEsol": 1.16, "RPBE": 1.01}, "barrier_eV": {"r²SCAN": 1.49, "PBEsol": 1.57, "RPBE": 1.52}, "top_over_the_element_eV": {"r²SCAN": 2.61, "PBEsol": 2.73, "RPBE": 2.53}, "end_over_start_eV": {"r²SCAN": -0.44, "PBEsol": -0.38, "RPBE": -0.31}, "log10_of_the_hop's_rate_per_s": {"100 °C": {"r²SCAN": -7.3, "PBEsol": -8.4, "RPBE": -7.6, "spread": 1.1}, "400 °C": {"r²SCAN": 2.0, "PBEsol": 1.4, "RPBE": 1.8, "spread": 0.6}}, "in_r²SCAN": {"start's_distance_from_the_void_Å": 2.0, "at_the_start": {"neighbours": {"Ni": {"count": 7, "shortest_Å": 2.52, "mean_Å": 2.88}, "W": {"count": 7, "shortest_Å": 2.69, "mean_Å": 2.79}}, "charge_e": 0.84, "volume_Å³": 14.0, "moment_μB": 0.0, "atoms_near": "Ni 1.37 0.01 2.12; Ni 0.83 0.06 -2.50; Ni -1.09 -0.75 2.31; W 0.70 -2.43 -0.92; W -1.79 -2.01 0.11; W -2.07 0.90 -1.49; W 0.06 2.73 -0.37; W 2.52 1.02 -0.62; Ni 2.44 -1.34 0.42; W -0.46 1.76 2.15; Ni -1.07 -1.38 -2.42; W 0.35 -2.56 1.74; Ni -2.47 1.92 0.73; Ni 2.04 2.17 1.45; Ni 2.70 -1.40 -1.90"}, "host_atoms_displaced_over_1_Å_at_the_start": {"Ni": 1, "W": 1}, "rise_in_the_cell's_pressure_on_insertion_GPa": 4.17, "estimated_change_at_a_relaxed_volume_eV": {"solution_energy": -0.26, "barrier": -0.11}, "at_the_top": {"neighbours": {"Ni": {"count": 7, "shortest_Å": 2.49, "mean_Å": 2.67}, "W": {"count": 8, "shortest_Å": 2.72, "mean_Å": 3.07}}, "charge_e": 1.15, "volume_Å³": 13.5, "moment_μB": 0.0, "atoms_near": "Ni 2.03 -1.20 -0.81; Ni -2.48 0.37 0.03; Ni 0.03 0.33 2.51; Ni -1.80 -0.81 1.77; Ni 1.57 -1.56 1.52; Ni 1.26 2.31 0.62; W 1.79 1.33 -1.56; W -1.30 2.12 1.27; W -0.04 -2.02 -1.93; W -0.61 -2.68 0.78; Ni -0.15 0.49 -3.06; W -0.67 2.74 -1.31; W -2.46 -1.79 -0.89; W 3.28 0.41 0.83"}, "moving_most_across_the_top": "Ni, 2.5 Å from the guest", "at_the_end": {"neighbours": {"Ni": {"count": 6, "shortest_Å": 2.43, "mean_Å": 2.53}, "W": {"count": 9, "shortest_Å": 2.64, "mean_Å": 3.12}}, "charge_e": 1.03, "volume_Å³": 13.0, "moment_μB": 0.0}, "jump_Å": 2.37, "neighbours_left_behind": 5, "other_atoms_that_moved_over_1_Å": ["Ni 2.7", "Ni 2.6", "Ni 2.2"], "band": [[0.0, 0.0], [0.1, 0.26], [0.3, 0.53], [0.2, 0.84], [0.6, 1.03], [1.0, 1.15], [1.3, 1.53], [1.5, 1.18], [1.9, 0.57], [2.1, -0.11], [2.4, -0.39]], "other_bands'_tops_eV": ["1.79 (unfinished)", "2.25 (unfinished)", "4.28 (unfinished)"], "moved_with_spin": false, "rise_in_the_cell's_pressure_from_start_to_top_GPa": 0.8}}, {"cell": 3, "took_the_site_of_a_host_atom": "Ni", "solution_energy_eV": {"r²SCAN": -0.5, "PBEsol": -0.39, "RPBE": -0.35}, "barrier_eV": {"r²SCAN": 2.46, "PBEsol": 2.37, "RPBE": 2.1}, "top_over_the_element_eV": {"r²SCAN": 1.96, "PBEsol": 1.98, "RPBE": 1.75}, "end_over_start_eV": {"r²SCAN": 1.15, "PBEsol": 1.18, "RPBE": 0.94}, "log10_of_the_hop's_rate_per_s": {"100 °C": {"r²SCAN": -20.3, "PBEsol": -19.2, "RPBE": -15.5, "spread": 4.8}, "400 °C": {"r²SCAN": -5.3, "PBEsol": -4.6, "RPBE": -2.6, "spread": 2.7}}, "in_r²SCAN": {"start's_distance_from_the_void_Å": 1.5, "at_the_start": {"neighbours": {"Ni": {"count": 9, "shortest_Å": 2.49, "mean_Å": 2.7}, "W": {"count": 7, "shortest_Å": 2.84, "mean_Å": 3.07}}, "charge_e": 1.19, "volume_Å³": 13.3, "moment_μB": 0.0, "atoms_near": "Ni -1.77 1.60 -0.69; Ni 0.55 1.91 -1.65; Ni 0.08 -1.85 -1.85; Ni 0.11 0.52 2.57; Ni -1.11 0.07 -2.44; Ni 2.19 0.44 1.49; W -2.31 -1.52 -0.66; W 0.52 2.70 0.75; Ni 1.45 0.04 -2.46; Ni 0.00 -2.86 0.30; W 1.00 -1.73 2.09; Ni -1.89 1.41 1.69; W 2.42 -1.49 -0.59; W -1.86 -1.22 2.04; W 2.97 1.10 -0.72"}, "host_atoms_displaced_over_1_Å_at_the_start": {"Ni": 2}, "rise_in_the_cell's_pressure_on_insertion_GPa": 3.66, "estimated_change_at_a_relaxed_volume_eV": {"solution_energy": -0.2, "barrier": -0.09}, "at_the_top": {"neighbours": {"Ni": {"count": 7, "shortest_Å": 2.29, "mean_Å": 2.67}, "W": {"count": 7, "shortest_Å": 2.53, "mean_Å": 3.05}}, "charge_e": 0.87, "volume_Å³": 13.6, "moment_μB": 0.0, "atoms_near": "Ni 1.76 1.29 -0.68; W -1.70 -1.28 -1.36; Ni -0.47 2.38 -0.84; W -1.10 -0.50 2.27; Ni 1.22 -1.08 -2.05; W 1.97 -0.92 1.57; Ni -0.92 2.12 1.52; W -2.58 1.08 0.09; Ni 0.05 0.87 -2.66; Ni 1.16 1.30 2.21; Ni 1.23 -2.58 -0.02; W -1.16 -3.24 0.29; Ni 0.16 -2.65 2.33"}, "moving_most_across_the_top": "Ni, 2.3 Å from the guest", "at_the_end": {"neighbours": {"Ni": {"count": 8, "shortest_Å": 2.51, "mean_Å": 2.81}, "W": {"count": 8, "shortest_Å": 2.63, "mean_Å": 3.0}}, "charge_e": 1.05, "volume_Å³": 13.6, "moment_μB": 0.0}, "jump_Å": 2.65, "neighbours_left_behind": 7, "other_atoms_that_moved_over_1_Å": ["Ni 2.6", "W 2.3", "Ni 2.1", "Ni 2.0", "W 1.0"], "band": [[0.0, 0.0], [0.4, 0.54], [0.6, 1.33], [1.0, 2.18], [1.4, 2.63], [1.7, 2.38], [1.9, 2.28], [2.2, 2.09], [2.2, 2.18], [2.5, 1.8], [2.6, 1.22]], "other_bands'_tops_eV": ["3.02 (unfinished)", "3.23 (unfinished)"], "moved_with_spin": false, "rise_in_the_cell's_pressure_from_start_to_top_GPa": 0.74}}], "run_times": ["a search for paths on the learned potential PET-MAD-S 1.6 (101 atoms): 2,955 s on 16 vCPUs (Intel Xeon).", "r²SCAN relaxations and elastic bands in our DFT code, for a guest in a void, 17 runs (101 atoms): 22 to 96 s each on one H100.", "searches for saddles and their ends with a learned potential, and not DFT, 8 runs (101 atoms): 43 to 110 s each on one shared H100.", "a search for paths on the learned potential PET-MAD-S 1.6, 3 runs (101 atoms): 1,338 to 2,368 s each on 4 vCPUs (AMD EPYC, Intel Xeon).", "searches for lower electronic states, and single points in r²SCAN, PBEsol and RPBE, in our DFT code, 7 runs (100 to 101 atoms): 49 to 129 s each on one H100.", "r²SCAN relaxation of an element's crystal in our DFT code (1 atoms): 11 s on 8 vCPUs (AMD EPYC).", "PBEsol relaxation of an element's crystal in our DFT code (1 atoms): 8 s on 8 vCPUs (AMD EPYC).", "RPBE relaxation of an element's crystal in our DFT code (1 atoms): 9 s on 8 vCPUs (AMD EPYC).", "searches for lower electronic states, and single points in r²SCAN, PBEsol and RPBE, in our DFT code, 2 runs (100 atoms): 46 to 49 s each on one H200."]}